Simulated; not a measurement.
{"series": "Responses to fields and strains: Hf0.5Zr0.5O2 with 2n In on cation sites and n anion vacancies, in a cell of 32 formula units, stress-free", "what_changes": "the number n", "about": "These values are gathered from the members' own records, and the series may have further members that aren't given here. A pair of members is compared in the methods that have both. The methods disagree on it if two put it in opposite orders, each by more than any stated margin, and it's otherwise too close to tell if one is within that margin. Signs are counted likewise. A percentage is null where the mean size is within the margin. Agreement between methods doesn't show that they're right.", "quantities": [{"quantity": "the polar phase's mean static permittivity", "methods_and_checks": ["DFT, for one domain at 0 K, from structures that the learned potential PET-MAD proposed. Each functional has its own relaxations. Against measurements, the static permittivity of stress-free cells in r²SCAN+rVV10 had errors of −31 to +145% (8 values) in HfO2 and its alloys and −11 to +27% (6 values) in ZrO2 and its alloys."], "members": [{"member": "n = 0 (Hf16Zr16O64)", "r²SCAN+rVV10": 22.9, "r²SCAN": 23.6, "PBEsol": 24.2, "LDA": 22.7, "HSE06": 22.7}, {"member": "n = 2 (Hf14Zr14In4O62)", "note": "In LDA the polar cell lies 30% of the way from the pure phase to the tetragonal phase, so its piezoelectric constants can be far from an undistorted one's.", "r²SCAN+rVV10": 26.6, "r²SCAN": 26.4, "PBEsol": 27.4, "LDA": 28.9, "HSE06": 25.3}, {"member": "n = 3 (Hf13Zr13In6O61)", "note": "In every method the polar cell lies 31 to 32% of the way from the pure phase to the antipolar phase, so its piezoelectric constants can be far from an undistorted one's. Of two searches for the stress-free polar phase, before any neutral vacancy was added, the less distorted cell was kept, which lay 32% of the way to another phase or variant. The other, at 34%, was 7 meV per formula unit lower in r²SCAN+rVV10.", "r²SCAN+rVV10": 25.4, "r²SCAN": 26.1, "PBEsol": 26.8, "LDA": 26.4, "HSE06": 25.7}], "agreement": {"margin": 0.3, "all methods": {"on_each_member's_sign": {"agree": 3, "disagree": 0}, "on_each_pair's_order": {"agree": 2, "disagree": 1}}, "r²SCAN against r²SCAN+rVV10": {"on_each_member's_sign": {"agree": 3, "disagree": 0}, "on_each_pair's_order": {"agree": 2, "disagree": 0, "too_close_to_tell": 1}, "mean_difference": 0.4, "mean_absolute_difference_as_percent_of_the_mean_size": 2.1, "mean_absolute_difference_in_changes_between_members_as_percent_of_their_mean_size": 24.3}, "PBEsol against r²SCAN+rVV10": {"on_each_member's_sign": {"agree": 3, "disagree": 0}, "on_each_pair's_order": {"agree": 3, "disagree": 0}, "mean_difference": 1.17, "mean_absolute_difference_as_percent_of_the_mean_size": 4.7, "mean_absolute_difference_in_changes_between_members_as_percent_of_their_mean_size": 16.2}, "LDA against r²SCAN+rVV10": {"on_each_member's_sign": {"agree": 3, "disagree": 0}, "on_each_pair's_order": {"agree": 3, "disagree": 0}, "mean_difference": 1.03, "mean_absolute_difference_as_percent_of_the_mean_size": 4.7, "mean_absolute_difference_in_changes_between_members_as_percent_of_their_mean_size": 67.6}, "HSE06 against r²SCAN+rVV10": {"on_each_member's_sign": {"agree": 3, "disagree": 0}, "on_each_pair's_order": {"agree": 2, "disagree": 1}, "mean_difference": -0.4, "mean_absolute_difference_as_percent_of_the_mean_size": 2.4, "mean_absolute_difference_in_changes_between_members_as_percent_of_their_mean_size": 43.2}}}, {"quantity": "the polar phase's e33, in C/m²", "methods_and_checks": ["DFT, for one domain at 0 K, from structures that the learned potential PET-MAD proposed. Each functional has its own relaxations. Signs are for an axis along the polarisation, as counted from the fluorite structure. This quantity wasn't checked against measurements in HfO2 or ZrO2."], "members": [{"member": "n = 0 (Hf16Zr16O64)", "r²SCAN+rVV10": -1.52, "r²SCAN": -1.37, "PBEsol": -1.44, "LDA": -1.61, "HSE06": -1.35}, {"member": "n = 2 (Hf14Zr14In4O62)", "note": "In LDA the polar cell lies 30% of the way from the pure phase to the tetragonal phase, so its piezoelectric constants can be far from an undistorted one's.", "r²SCAN": -0.6, "PBEsol": -0.57, "LDA": -0.23, "HSE06": -0.79}, {"member": "n = 3 (Hf13Zr13In6O61)", "note": "In every method the polar cell lies 31 to 32% of the way from the pure phase to the antipolar phase, so its piezoelectric constants can be far from an undistorted one's. Of two searches for the stress-free polar phase, before any neutral vacancy was added, the less distorted cell was kept, which lay 32% of the way to another phase or variant. The other, at 34%, was 7 meV per formula unit lower in r²SCAN+rVV10.", "r²SCAN": -0.47, "PBEsol": -0.49, "LDA": -0.36, "HSE06": -0.51}]}, {"quantity": "the polar phase's d33 with its plane clamped, in pm/V", "methods_and_checks": ["DFT, for one domain at 0 K, from structures that the learned potential PET-MAD proposed. Each functional has its own relaxations. Signs are for an axis along the polarisation, as counted from the fluorite structure. This quantity wasn't checked against measurements in HfO2 or ZrO2."], "members": [{"member": "n = 0 (Hf16Zr16O64)", "r²SCAN+rVV10": -3.88, "r²SCAN": -3.48, "PBEsol": -3.82, "LDA": -4.16, "HSE06": -3.32}, {"member": "n = 2 (Hf14Zr14In4O62)", "note": "In LDA the polar cell lies 30% of the way from the pure phase to the tetragonal phase, so its piezoelectric constants can be far from an undistorted one's.", "r²SCAN": -1.54, "PBEsol": -1.5, "LDA": -0.64, "HSE06": -2.04}, {"member": "n = 3 (Hf13Zr13In6O61)", "note": "In every method the polar cell lies 31 to 32% of the way from the pure phase to the antipolar phase, so its piezoelectric constants can be far from an undistorted one's. Of two searches for the stress-free polar phase, before any neutral vacancy was added, the less distorted cell was kept, which lay 32% of the way to another phase or variant. The other, at 34%, was 7 meV per formula unit lower in r²SCAN+rVV10.", "r²SCAN": -1.27, "PBEsol": -1.38, "LDA": -0.88, "HSE06": -1.43}]}, {"quantity": "the tetragonal phase's mean static permittivity", "methods_and_checks": ["DFT, for one domain at 0 K, from structures that the learned potential PET-MAD proposed. Each functional has its own relaxations. Against measurements, the static permittivity of stress-free cells in r²SCAN+rVV10 had errors of −31 to +145% (8 values) in HfO2 and its alloys and −11 to +27% (6 values) in ZrO2 and its alloys."], "members": [{"member": "n = 0 (Hf16Zr16O64)", "r²SCAN+rVV10": 60.2, "r²SCAN": 77.3, "PBEsol": 63.4, "LDA": 46.2, "HSE06": 62.9}, {"member": "n = 2 (Hf14Zr14In4O62)", "note": "In r²SCAN and HSE06 the tetragonal cell has distorted with the cell's own period, and only 38 to 43% of the Hf and Zr that could have eight bonds keep them. That can halve its permittivity. The other methods are in a less distorted form. In r²SCAN+rVV10 the tetragonal cell would deform if it were wholly free, so its permittivity is only that of a held cell. The other methods weren't tested for that. The tetragonal phase's ions don't respond linearly to fields of ±1 MV/cm in r²SCAN+rVV10, so its linear values may hold only for much smaller ones.", "PBEsol": 60.2, "LDA": 42.3, "HSE06": 29.9}, {"member": "n = 3 (Hf13Zr13In6O61)", "note": "In r²SCAN+rVV10 it's nearer to the cubic phase than to the tetragonal one. In every method the tetragonal cell has distorted with the cell's own period, and only 37 to 49% of the Hf and Zr that could have eight bonds keep them. That can halve its permittivity.", "r²SCAN+rVV10": 26.7, "r²SCAN": 28.2, "PBEsol": 29.7, "LDA": 27.2, "HSE06": 31.1}]}, {"quantity": "the monoclinic phase's mean static permittivity", "methods_and_checks": ["DFT, for one domain at 0 K, from structures that the learned potential PET-MAD proposed. Each functional has its own relaxations. Against measurements, the static permittivity of stress-free cells in r²SCAN+rVV10 had errors of −31 to +145% (8 values) in HfO2 and its alloys and −11 to +27% (6 values) in ZrO2 and its alloys."], "members": [{"member": "n = 0 (Hf16Zr16O64)", "r²SCAN+rVV10": 18.5, "r²SCAN": 18.8, "PBEsol": 19.4, "LDA": 18.5, "HSE06": 18.1}, {"member": "n = 2 (Hf14Zr14In4O62)", "r²SCAN+rVV10": 17.7, "r²SCAN": 18.0, "PBEsol": 18.6, "LDA": 17.7, "HSE06": 17.5}, {"member": "n = 3 (Hf13Zr13In6O61)", "r²SCAN+rVV10": 17.1, "r²SCAN": 17.4, "PBEsol": 18.1, "LDA": 17.1, "HSE06": 16.9}], "agreement": {"margin": 0.2, "all methods": {"on_each_member's_sign": {"agree": 3, "disagree": 0}, "on_each_pair's_order": {"agree": 3, "disagree": 0}}, "r²SCAN against r²SCAN+rVV10": {"on_each_member's_sign": {"agree": 3, "disagree": 0}, "on_each_pair's_order": {"agree": 3, "disagree": 0}, "mean_difference": 0.3, "mean_absolute_difference_as_percent_of_the_mean_size": 1.7, "mean_absolute_difference_in_changes_between_members_as_percent_of_their_mean_size": 0.0}, "PBEsol against r²SCAN+rVV10": {"on_each_member's_sign": {"agree": 3, "disagree": 0}, "on_each_pair's_order": {"agree": 3, "disagree": 0}, "mean_difference": 0.933, "mean_absolute_difference_as_percent_of_the_mean_size": 5.3, "mean_absolute_difference_in_changes_between_members_as_percent_of_their_mean_size": 7.1}, "LDA against r²SCAN+rVV10": {"on_each_member's_sign": {"agree": 3, "disagree": 0}, "on_each_pair's_order": {"agree": 3, "disagree": 0}, "mean_difference": 0.0, "mean_absolute_difference_as_percent_of_the_mean_size": 0.0, "mean_absolute_difference_in_changes_between_members_as_percent_of_their_mean_size": 0.0}, "HSE06 against r²SCAN+rVV10": {"on_each_member's_sign": {"agree": 3, "disagree": 0}, "on_each_pair's_order": {"agree": 3, "disagree": 0}, "mean_difference": -0.267, "mean_absolute_difference_as_percent_of_the_mean_size": 1.5, "mean_absolute_difference_in_changes_between_members_as_percent_of_their_mean_size": 14.3}}}]}